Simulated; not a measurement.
{"material": "amorphous SiO₂/largely crystalline HfO₂ with an oxide layer of 75% Ce and 25% Sc", "family": "dipole layers between amorphous silica and largely crystalline hafnia", "design": {"dopant": "Ce", "codopant": "Sc", "share": 25}, "added_cations_1e14_per_cm2": {"Ce": 5.44, "Sc": 1.81}, "method": "Learned potentials made this structure. NEP89 quenched the two films, and PET-MAD relaxed them, and then, with every mass set to 25 u, melted the middle of the stack at 5000 K, held it at 3200 K for 4.5 ps, cooled it to 1400 K in 9 ps and then to 100 K, and relaxed it. r²SCAN at 500 eV (PAW, Γ point, dipole correction) then relaxed it for up to 12 steps, towards 0.12 eV/Å. Atoms tagged 0 stayed where the potentials put them, and those tagged 2 moved as one body. The undoped stacks' and crystalline oxides' values were calculated beforehand in the DFT code, with the same PAW files. A threshold shift is the vacuum step of a blank, which is the same stack with a layer of HfO₂, less this stack's.", "check_against_measurements": "This method missed its check: for six elements, differences between mean shifts were 0.32 V off, where 0.25 was allowed and predicting no change gives 0.44. That supports a large change's direction, and not its size. The other quantities are unchecked. No measured shift was compared for Ce. Measured with Sc alone, in other stacks: −0.05 V for a whole film of its oxide, with fixed charge taken out (Adachi et al., ECS Transactions 11(4), 157, 2007).", "limits": "There is no silicon channel, gate metal or fixed charge, and the layer was put at the interface by hand. The potentials have no explicit long-range electrostatics. PET-MAD's energies favour large dipoles more than r²SCAN's do, so it probably exaggerates differences between layers. The slab's free faces can set its gap. The melt's height is fixed by an assumed volume for each oxide, which the added thickness mostly repeats.", "note": "This is one small glass. Its step scatters from glass to glass by 0.6 to 1.2 V, depending on the layer, so only the mean of many is a prediction. A state's shares are as the DFT code divides it among the atoms, and another division would give other shares.", "zero_of_the_shifts": "The blank only adds HfO₂ to HfO₂, which should shift nothing, yet its vacuum step lies 0.26 ± 0.05 V from that of the stack with no layer, for an unknown cause. So the zero of these shifts is unsure by about that much, and those from the blank were mostly more negative than the measured ones.", "threshold_shift_of_all_cells_V": {"mean": -0.376, "standard_error": 0.057, "cells": 125, "mean_from_the_stack_with_no_layer": -0.111}, "r2SCAN": {"vacuum_step_hafnia_less_silica_eV": -2.288, "slab_gap_eV": 1.242, "highest_filled_state_shares": {"Si": 0.03, "O": 0.95, "Hf": 0.0, "Ce": 0.01, "Sc": 0.01}, "lowest_empty_state_shares": {"Si": 0.0, "O": 0.03, "Hf": 0.0, "Ce": 0.97, "Sc": 0.0}, "threshold_shift_V": 0.895, "largest_force_left_eV_per_angstrom": 0.179, "dopants": {"Ce": {"effective_coordination_number": 4.77, "oxygen_bond_angstrom": 2.232, "share_of_its_oxygens_on_Si": 0.55, "share_of_its_oxygens_on_Hf": 0.45}, "Sc": {"effective_coordination_number": 4.04, "oxygen_bond_angstrom": 2.005, "share_of_its_oxygens_on_Si": 1.0, "share_of_its_oxygens_on_Hf": 0.0}}, "Si_O_Si_bridges": 37, "oxygens_on_one_Si": 22, "O_O_bonds": 0}, "structure_from_the_learned_potentials": {"cell_angstrom": [10.5, 10.5, 29.0], "elements": "Si O O O O O O O O O Si Si O Si O O O O O Si O O Si Si Si O O Si O O O O O Si Si Si Si O O O Si O Si O O Si O Si O O O O O O O Si Si O O Si O Si Si O O Si O O O O O Si Hf Hf O Hf Hf O O O Hf O Hf O O O O O O O O O O O Hf Hf O O O O O O O O O O O Hf O O O Hf O Hf Hf O Hf O O Hf O Hf Hf O O Hf O O Hf O O Hf Hf O Hf O O O Hf O Hf O O Hf O O O O O Ce O Sc O O O Ce O Ce O O O O Ce O Ce Ce Sc", "tags": "01001000000011111010000110011010001111010101011010101011001001100001111011121212221222222221112211222112122112121211121212221112211121211112122111111111111111111111111", "positions_angstrom": [[1.001, 0.464, 6.111], [0.854, 9.055, 9.667], [0.733, 9.462, 5.484], [10.414, 1.648, 5.769], [0.2, 6.479, 9.657], [9.079, 9.995, 8.448], [3.467, 5.588, 7.323], [7.79, 6.24, 5.123], [2.524, 7.428, 5.498], [0.857, 7.606, 7.436], [3.625, 1.691, 6.574], [9.263, 5.832, 5.705], [8.422, 0.527, 11.699], [3.754, 4.768, 14.741], [5.12, 8.253, 12.0], [9.117, 4.216, 18.357], [7.352, 6.638, 11.504], [1.061, 4.887, 7.672], [0.079, 2.581, 16.378], [0.24, 6.236, 8.065], [2.949, 3.075, 7.061], [9.174, 3.035, 7.802], [0.988, 7.881, 5.833], [7.245, 5.084, 11.155], [9.592, 4.927, 13.084], [4.939, 6.402, 5.174], [7.831, 2.153, 5.745], [9.271, 1.622, 10.869], [5.867, 4.321, 11.532], [4.55, 7.909, 7.255], [4.526, 1.395, 10.31], [6.599, 3.22, 7.802], [0.977, 0.293, 7.716], [2.572, 4.368, 7.935], [8.355, 0.423, 13.327], [0.106, 10.28, 8.957], [9.785, 3.944, 15.879], [7.206, 9.024, 10.293], [10.41, 6.859, 5.113], [4.459, 8.994, 14.798], [3.802, 6.824, 6.29], [8.115, 2.303, 9.97], [9.294, 2.764, 6.179], [7.787, 4.766, 9.626], [5.089, 1.95, 5.907], [5.69, 8.379, 10.51], [9.129, 6.328, 13.698], [7.906, 3.385, 8.779], [10.148, 2.49, 11.898], [3.947, 0.714, 7.808], [2.64, 3.575, 14.963], [9.305, 6.053, 7.33], [10.469, 0.986, 9.991], [6.349, 5.993, 7.285], [9.957, 3.8, 14.235], [3.839, 1.449, 11.807], [7.565, 9.588, 8.778], [6.233, 4.165, 5.348], [8.241, 4.311, 12.3], [6.339, 5.727, 5.678], [6.504, 0.295, 8.553], [4.917, 0.38, 9.078], [0.611, 7.762, 10.618], [2.498, 0.951, 5.663], [7.126, 8.416, 7.759], [6.422, 2.822, 6.215], [9.533, 4.225, 5.453], [0.18, 5.193, 16.395], [5.59, 7.066, 9.546], [2.799, 2.711, 12.0], [4.662, 9.415, 9.723], [5.906, 7.376, 7.99], [1.927, 2.805, 19.771], [9.058, 2.98, 19.826], [2.057, 7.316, 11.273], [8.946, 7.037, 23.458], [5.449, 7.947, 19.686], [1.942, 8.291, 21.874], [3.696, 9.422, 20.246], [1.945, 0.316, 22.069], [3.694, 9.703, 22.358], [5.444, 8.291, 21.876], [0.207, 5.558, 18.337], [0.198, 5.887, 23.882], [3.694, 3.08, 23.829], [8.945, 5.564, 22.072], [0.195, 8.327, 23.831], [5.443, 3.04, 21.873], [7.191, 3.079, 23.828], [7.194, 8.329, 23.834], [3.696, 0.64, 23.882], [3.365, 5.671, 13.41], [3.649, 4.23, 20.19], [0.187, 1.724, 20.134], [3.695, 4.452, 22.358], [0.195, 9.702, 22.36], [2.186, 3.881, 18.047], [2.351, 9.226, 18.044], [0.195, 3.079, 23.827], [7.194, 0.64, 23.887], [1.945, 3.042, 21.873], [7.189, 9.379, 20.144], [3.948, 1.184, 16.738], [3.695, 5.889, 23.885], [1.757, 1.229, 18.25], [8.944, 8.291, 21.876], [5.447, 0.316, 22.068], [10.472, 0.31, 18.721], [0.324, 4.258, 20.166], [5.444, 5.566, 22.069], [5.277, 6.707, 17.947], [7.194, 9.702, 22.362], [3.67, 5.705, 16.108], [1.946, 7.036, 23.456], [5.325, 2.953, 19.782], [3.617, 1.705, 19.952], [7.184, 10.432, 18.282], [8.944, 0.315, 22.073], [1.853, 0.921, 15.023], [5.445, 1.787, 23.456], [7.169, 6.826, 19.762], [8.944, 1.787, 23.458], [5.444, 7.037, 23.458], [7.193, 5.89, 23.882], [5.839, 1.253, 18.938], [3.822, 0.249, 18.534], [7.178, 3.83, 20.172], [0.195, 0.64, 23.883], [1.946, 1.789, 23.456], [0.322, 9.526, 20.169], [2.938, 0.143, 12.253], [2.038, 8.045, 19.722], [7.193, 4.453, 22.358], [9.032, 9.384, 18.207], [0.196, 4.452, 22.357], [8.173, 4.269, 16.086], [0.223, 7.017, 19.876], [2.031, 8.045, 14.629], [8.884, 7.944, 19.674], [1.947, 5.567, 22.066], [2.19, 2.288, 16.431], [3.691, 8.33, 23.828], [8.944, 3.041, 21.874], [3.729, 5.398, 18.369], [5.028, 1.615, 12.927], [9.023, 6.708, 18.006], [2.795, 4.282, 9.521], [9.871, 0.458, 13.865], [3.71, 6.85, 19.937], [0.946, 1.83, 13.449], [7.416, 1.636, 13.924], [6.313, 3.272, 13.177], [2.024, 6.63, 18.078], [8.656, 1.351, 18.706], [5.312, 4.073, 18.125], [3.167, 8.497, 12.864], [5.328, 9.323, 18.157], [5.683, 0.298, 14.825], [6.972, 0.169, 16.345], [5.221, 4.108, 14.564], [10.035, 8.155, 11.708], [7.542, 9.545, 13.657], [2.46, 4.912, 11.52], [0.475, 4.996, 12.202], [7.259, 5.349, 17.751], [3.169, 7.941, 16.275], [8.384, 7.825, 12.671]]}, "structure_after_r2SCAN": {"cell_angstrom": [10.5, 10.5, 29.0], "elements": "Si O O O O O O O O O Si Si O Si O O O O O Si O O Si Si Si O O Si O O O O O Si Si Si Si O O O Si O Si O O Si O Si O O O O O O O Si Si O O Si O Si Si O O Si O O O O O Si Hf Hf O Hf Hf O O O Hf O Hf O O O O O O O O O O O Hf Hf O O O O O O O O O O O Hf O O O Hf O Hf Hf O Hf O O Hf O Hf Hf O O Hf O O Hf O O Hf Hf O Hf O O O Hf O Hf O O Hf O O O O O Ce O Sc O O O Ce O Ce O O O O Ce O Ce Ce Sc", "tags": "01001000000011111010000110011010001111010101011010101011001001100001111011121212221222222221112211222112122112121211121212221112211121211112122111111111111111111111111", "positions_angstrom": [[1.001, 0.464, 6.111], [0.906, 9.077, 9.656], [0.733, 9.462, 5.484], [10.414, 1.648, 5.769], [0.228, 6.51, 9.652], [9.079, 9.995, 8.448], [3.467, 5.588, 7.323], [7.79, 6.24, 5.123], [2.524, 7.428, 5.498], [0.857, 7.606, 7.436], [3.625, 1.691, 6.574], [9.263, 5.832, 5.705], [8.492, 0.558, 11.725], [4.303, 4.596, 14.729], [5.136, 8.314, 12.021], [10.005, 3.569, 18.165], [7.399, 6.572, 11.522], [1.061, 4.887, 7.672], [0.769, 2.451, 15.895], [0.24, 6.236, 8.065], [2.949, 3.075, 7.061], [9.174, 3.035, 7.802], [0.988, 7.881, 5.833], [7.363, 5.027, 11.142], [9.831, 4.909, 12.937], [4.939, 6.402, 5.174], [7.831, 2.153, 5.745], [9.345, 1.643, 10.874], [6.034, 4.18, 11.498], [4.55, 7.909, 7.255], [4.612, 1.504, 10.257], [6.599, 3.22, 7.802], [0.977, 0.293, 7.716], [2.572, 4.368, 7.935], [8.531, 0.314, 13.332], [0.113, 10.275, 8.947], [10.461, 3.888, 15.712], [7.208, 9.039, 10.301], [10.41, 6.859, 5.113], [4.361, 8.715, 14.794], [3.802, 6.824, 6.29], [8.161, 2.332, 10.008], [9.294, 2.764, 6.179], [7.848, 4.787, 9.591], [5.089, 1.95, 5.907], [5.681, 8.434, 10.512], [9.349, 6.263, 13.629], [7.906, 3.385, 8.779], [10.269, 2.444, 11.926], [3.947, 0.714, 7.808], [3.412, 3.274, 15.042], [9.305, 6.053, 7.33], [10.499, 0.995, 9.969], [6.349, 5.993, 7.285], [10.44, 3.863, 14.062], [3.977, 1.536, 11.766], [7.565, 9.588, 8.778], [6.233, 4.165, 5.348], [8.444, 4.267, 12.234], [6.339, 5.727, 5.678], [6.504, 0.295, 8.553], [4.932, 0.42, 9.065], [0.703, 7.769, 10.592], [2.498, 0.951, 5.663], [7.126, 8.416, 7.759], [6.422, 2.822, 6.215], [9.533, 4.225, 5.453], [0.936, 5.051, 16.299], [5.575, 7.113, 9.562], [3.026, 2.842, 12.074], [4.647, 9.488, 9.777], [5.906, 7.376, 7.99], [2.626, 2.337, 19.659], [9.798, 2.425, 19.705], [2.172, 7.383, 11.264], [9.677, 6.528, 23.369], [6.21, 7.449, 19.638], [2.674, 7.782, 21.785], [4.375, 8.953, 20.134], [2.677, -0.193, 21.979], [4.426, 9.194, 22.268], [6.176, 7.782, 21.787], [0.966, 5.034, 18.346], [0.93, 5.378, 23.792], [4.426, 2.571, 23.74], [9.677, 5.055, 21.983], [0.926, 7.818, 23.741], [6.175, 2.531, 21.783], [7.922, 2.57, 23.739], [7.926, 7.82, 23.744], [4.428, 0.131, 23.793], [3.574, 5.539, 13.6], [4.358, 3.724, 20.1], [0.924, 1.173, 20.059], [4.427, 3.943, 22.268], [0.926, 9.192, 22.271], [2.781, 3.527, 17.995], [2.831, 8.842, 17.96], [0.927, 2.569, 23.738], [7.926, 0.13, 23.798], [2.677, 2.532, 21.783], [7.924, 8.904, 20.039], [4.572, 0.7, 16.586], [4.427, 5.38, 23.796], [2.337, 0.89, 18.043], [9.676, 7.782, 21.787], [6.178, -0.194, 21.979], [11.233, -0.251, 18.637], [1.018, 3.734, 20.126], [6.175, 5.057, 21.98], [6.148, 6.134, 18.001], [7.926, 9.193, 22.273], [4.272, 5.479, 16.142], [2.678, 6.527, 23.367], [6.017, 2.439, 19.664], [4.302, 1.195, 19.734], [7.9, 9.924, 18.132], [9.676, -0.194, 21.984], [2.378, 0.642, 14.772], [6.177, 1.278, 23.367], [7.924, 6.34, 19.833], [9.676, 1.278, 23.368], [6.176, 6.528, 23.369], [7.925, 5.381, 23.793], [6.568, 0.754, 18.808], [4.527, -0.308, 18.394], [7.916, 3.312, 19.989], [0.927, 0.13, 23.794], [2.678, 1.279, 23.366], [1.0, 8.981, 20.116], [2.918, 0.298, 12.042], [2.738, 7.581, 19.649], [7.925, 3.943, 22.268], [9.762, 8.848, 18.096], [0.928, 3.943, 22.268], [8.87, 4.121, 16.047], [0.971, 6.474, 19.865], [1.89, 7.91, 14.368], [9.636, 7.455, 19.634], [2.679, 5.057, 21.977], [2.774, 1.869, 16.24], [4.422, 7.821, 23.738], [9.676, 2.532, 21.785], [4.454, 4.991, 18.261], [5.183, 1.455, 12.877], [9.74, 6.138, 18.071], [2.84, 4.285, 9.526], [10.057, 0.332, 13.841], [4.428, 6.386, 19.829], [1.117, 1.735, 13.422], [7.576, 1.449, 14.032], [6.591, 3.036, 13.044], [2.695, 6.224, 18.034], [9.411, 0.806, 18.567], [5.945, 3.552, 18.017], [3.165, 8.759, 12.798], [6.042, 8.81, 18.121], [5.915, -0.051, 14.851], [7.382, -0.349, 16.238], [5.801, 4.122, 14.418], [10.134, 8.175, 11.691], [7.708, 9.419, 13.593], [2.697, 4.994, 11.519], [0.642, 5.061, 11.972], [7.973, 4.83, 17.847], [2.96, 7.35, 15.929], [8.51, 7.722, 12.633]]}, "run_times": ["melt and quench of 2 cells with the learned potential PET-MAD, 64 runs (167 atoms): 2,553 to 7,236 s each on 4 vCPUs (AMD EPYC, Intel Xeon).", "r²SCAN relaxation, 128 runs (167 atoms): 514 to 8,829 s each on 16 vCPUs (AMD EPYC, Intel Xeon).", "HSE06 single point, 4 runs (167 atoms): 463 to 1,348 s each on 16 vCPUs (AMD EPYC, Intel Xeon)."]}